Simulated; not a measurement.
{"step": "CF2O* → CF2* + O*", "face": "Cu(111)", "about": "Part of a network of reactions for the thermal atomic layer deposition of Cu on itself. The slab was cut from the crystal at rev-vdW-DF2's lattice (a = 3.608 Å), and is 6.2 Å thick, with its lowest 50% of atoms held. In rev-vdW-DF2's tests of this slab with Cl, CO and an adatom, a finer k-mesh than the energies' moved an energy of adsorption by up to 0.02 eV (1.4%), a wider cell (where the site was the same) by 0.03 eV (2.2%), and more held layers by 0.04 eV (3.0%), where the percentages are of those energies' mean size.", "method": "Plane-wave PAW DFT in our DFT code. rev-vdW-DF2 made the structures and vibrations, from starts that learned potentials proposed, and r²SCAN+rVV10, optB88-vdW and RPBE are single points on those structures. optB88-vdW is close kin to rev-vdW-DF2, so their agreement shows little, and RPBE has no dispersion, so it binds large fragments too weakly. A star marks what is adsorbed. Each fragment is alone in its cell on a clean face, where a film that grows is crowded and rough. Energies are electronic, with no zero-point energy unless they say so. The slab is Cu64, with its lowest 32 atoms held, in a cell of 0.90 nm² by 22.5 Å, with a dipole correction. Its k-mesh is 2×2 shifted for structures and 4×4 shifted for energies, which are extrapolated from a Gaussian smearing of 0.2 eV. Each energy had a search for lower electronic states. rev-vdW-DF2's also tested for a magnet, and the other methods have spin only where it found one. Wavenumbers are with the slab held still, so by the reduced mass the stretch of a bond to one of its atoms is too low, by up to about half where that atom is much the lighter. Reactants and products are each at their lowest found, and apart, from runs that aren't among those timed here. Free molecules and solids were relaxed in rev-vdW-DF2 too, in cells and meshes of their own, and each method has one cutoff for them and the slab. Atoms count as bonded within 1.22 times the sum of their covalent radii plus 0.1 Å, and hollows of different stacking aren't told apart.", "search": "The learned potential PET-MAD began 18 scans and 40 guesses with the bonds half made, and refined the lowest, which it also tried at 24 other places. Another learned potential climbed from 32 copies of the lowest tops. DFT tried 2 of the lowest paths, and a lower one may exist. Moves between sites and conformers are taken to be faster than the step. One calculator jumped between all these structures, which is the likely cause of any warning on its trajectory's energy.", "known_errors": ["Against 15 barriers of small molecules on Ru, Rh, Ir and NiAl, derived from measurements (three are those of functionals that match molecular beams, one of them RPBE), the mean absolute error was 0.41 eV (46% of the mean size) in rev-vdW-DF2, 0.50 (55%) in r²SCAN+rVV10, 0.35 (39%) in optB88-vdW and 0.16 (18%) in RPBE. On average rev-vdW-DF2 put the 7 from the gas 0.56 eV (77%) too low, the 5 splittings on the surface 0.29 eV (31%) too low and the 3 recombinations 0.28 eV (22%) too high. In rev-vdW-DF2, 29 differences between them of over 0.2 eV (0.87 on average) were 58% off, and 86% had the right sign. So rev-vdW-DF2 missed our pass mark (0.2 eV and 25%, with differences under 50% off and 85% right in sign). RPBE met it. Trends between faces are barely tested. No measured case had a halogen, a precursor or a large ligand, or was on Mo or a silicide.", "A random 162 steps were searched again on PET-MAD alone, about three times as hard and from another seed. In rev-vdW-DF2 its top was over 0.1 eV lower (about 14% of a typical barrier) in 24, and that much higher in 11. Only 10 of the lower ones were converged saddles that lead to the products, and those were at most 0.5 eV lower.", "As a test of the program alone, VASP made r²SCAN+rVV10 single points on the same structures for 1099 steps of smaller fragments without spin. Its barriers differed from our DFT code's by a mean 0.004 eV (0.6% of their mean size), and by at most 0.03."], "outcome": "The top is a saddle that was converged on DFT's forces, with a negative curvature along its mode. DFT relaxations from its two sides gave the structures before and after it. Those could stop at 0.05 eV/Å, so either may be a shelf and no true minimum.", "top_above_the_reactants_eV": {"rev-vdW-DF2": 1.52, "r²SCAN+rVV10": 1.25, "optB88-vdW": 1.5, "RPBE": 2.1, "range": "0.85 eV, 53% of their mean size (0.27 eV without RPBE)"}, "top_above_the_free_molecule_eV": {"rev-vdW-DF2": 1.35, "r²SCAN+rVV10": 0.99, "optB88-vdW": 1.27, "RPBE": 2.2, "range": "1.21 eV, 83% of their mean size (0.36 eV without RPBE)", "signs": "agree"}, "reaction_energy_eV": {"rev-vdW-DF2": 1.28, "r²SCAN+rVV10": 0.98, "optB88-vdW": 1.27, "RPBE": 1.87, "range": "0.89 eV, 66% of their mean size (0.30 eV without RPBE)", "signs": "agree"}, "rates": {"about": "By transition-state theory, at kT/h over the highest in free energy of the top and the two sides, with no tunnelling, diffusion or count of equivalent paths. Where two fragments meet, a constant is per site, and is to be multiplied by both coverages. The adsorbate's atoms vibrate harmonically on a rigid slab, with imaginary modes and those under 50 cm⁻¹ raised to that, which understates the entropy of what is loosely bound.", "°C": [200, 300, 400], "forward": {"rev-vdW-DF2_zero_point_change_to_the_top_eV": -0.08, "rev-vdW-DF2_prefactor_over_the_top_at_300_°C_per_s": "4.5e+10", "log10_rate_constant_per_s": {"rev-vdW-DF2": [-4.6, -2.0, -0.1], "r²SCAN+rVV10": [-1.8, 0.4, 1.9], "optB88-vdW": [-4.4, -1.8, 0.1], "RPBE": [-10.9, -7.1, -4.5], "range": [9.1, 7.5, 6.4], "range_without_RPBE": [2.8, 2.4, 2.0]}}, "backward": {"rev-vdW-DF2_zero_point_change_to_the_top_eV": 0.0, "rev-vdW-DF2_prefactor_over_the_top_at_300_°C_per_s": "4.7e+12", "log10_rate_constant_per_s": {"rev-vdW-DF2": [10.1, 10.6, 10.9], "r²SCAN+rVV10": [9.8, 10.3, 10.6], "optB88-vdW": [10.3, 10.7, 11.0], "RPBE": [10.2, 10.6, 11.0], "range": [0.5, 0.4, 0.4], "range_without_RPBE": [0.5, 0.4, 0.4]}}, "from_the_gas": {"about": "Of an ideal gas that is trapped at every collision, and then either leaves or takes this step, on 15 sites a nm².", "collisions_per_site_and_s_at_10_Pa": [9900.0, 9000.0, 8300.0], "log10_chance_per_collision": {"rev-vdW-DF2": [-18.2, -15.6, -13.8], "r²SCAN+rVV10": [-14.5, -12.5, -11.1], "optB88-vdW": [-17.3, -14.9, -13.2], "RPBE": [-27.3, -23.2, -20.2], "range": [12.8, 10.7, 9.1], "range_without_RPBE": [3.7, 3.1, 2.7]}}}, "in_rev-vdW-DF2": {"apart": {"CF2O*": "no bond to the slab", "CF2*": "C to 2 Cu", "O*": "O to 3 Cu"}, "along_the_path": {"before": {"eV_against_the_top_on_the_structures_mesh": -1.17, "parting_O1–C2_Å": 1.32, "bonded": "O to 2 Cu; C to 1 Cu"}, "top": {"eV_against_the_top_on_the_structures_mesh": 0.0, "parting_O1–C2_Å": 2.24, "bonded": "O to 3 Cu; C to 1 Cu"}, "after": {"eV_against_the_top_on_the_structures_mesh": -0.13, "parting_O1–C2_Å": 3.27, "bonded": "O to 3 Cu; C to 1 Cu"}}, "at_the_top": {"bonds_to_the_slab_Å": {"O1–Cu(s)": [1.92, 1.92, 1.97], "C2–Cu(s)": [1.95]}, "own_bonds_Å": {"C2–F3": 1.32, "C2–F4": 1.32}, "bader_charge_e": -1.01, "bader_charges_e": {"O1": -0.94, "C2": 1.21, "F3": -0.64, "F4": -0.64}, "work_function_eV": {"clean": 5.02, "with_it": 5.06}, "d_band_centre_of_the_bonded_atoms_when_clean_eV": -2.44, "largest_move_of_a_slab_atom_Å": 0.18, "wavenumbers_cm-1": "145i 57 122 140 209 210 351 359 457 634 1095 1144", "structure_Å": "O1 0.00 0.00 1.20; C2 -1.81 -1.05 2.00; F3 -2.22 -0.07 2.77; F4 -1.17 -1.90 2.78; Cu(s) 0.20 -1.48 -0.01; Cu(s) -1.18 0.93 0.00; Cu(s) 1.44 0.84 0.14; Cu(s) -2.41 -1.40 0.18"}}, "notes": ["No barrier was sought between the gas and its adsorbed state."], "run_times": ["a search for a fragment's poses with the learned potential PET-MAD (68 atoms): 419 s on 16 vCPUs (AMD EPYC).", "a search for a step's saddles with the learned potential PET-MAD (68 atoms): 644 s on 16 vCPUs (AMD EPYC).", "rev-vdW-DF2 search for a saddle and its ends in our DFT code, with the learned potential PET-MAD choosing the steps (68 atoms): 669 s on 16 vCPUs (Intel Xeon).", "rev-vdW-DF2 relaxation of a slab in our DFT code (64 atoms): 33 s on 16 vCPUs (AMD EPYC).", "rev-vdW-DF2 single point on a slab in our DFT code, with a search for lower electronic states, 3 runs (64 to 68 atoms): 61 to 427 s each on 16 vCPUs (AMD EPYC, Intel Xeon).", "r²SCAN+rVV10 single point on a slab in our DFT code, with a search for lower electronic states, 2 runs (64 to 68 atoms): 156 to 236 s each on 16 vCPUs (AMD EPYC).", "optB88-vdW single point on a slab in our DFT code, with a search for lower electronic states, 2 runs (64 to 68 atoms): 51 to 61 s each on 16 vCPUs (AMD EPYC).", "RPBE single point on a slab in our DFT code, with a search for lower electronic states, 2 runs (64 to 68 atoms): 42 to 48 s each on 16 vCPUs (AMD EPYC).", "searches for saddles and their ends with a learned potential, and not DFT (68 atoms): 6 s on one shared H100.", "rev-vdW-DF2 force constants of an adsorbate by finite differences in our DFT code (68 atoms): 756 s on 16 vCPUs (Intel Xeon)."]}